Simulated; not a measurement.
{"formula": "Ga27As26N", "space_group": "P1", "property": "orbital make-up of the electronic states", "method": {"name": "r²SCAN, with Löwdin's projections of the states", "program": "our DFT code", "known_error": "In our tests on 61 crystals, our DFT code and VASP agreed within 0.05 eV on a centre and 1 point on a share nine times in ten, but another choice of orbitals often changes a share by 10 to 60% of itself, and typically moves a centre by 0.1 eV, or by 0.3 for an early metal's d and 0.7 for a metal's p."}, "notes": ["Our DFT code projects the states on free atoms' orbitals, made orthogonal by Löwdin's method, and our own script averages over energy, so counts and shares are approximate.", "A shell's centre is the mean energy of the middle 80% of its filled states, over all its element's atoms, and its marks are the means around their 10% and 90% points. Its count includes its share of the bonds, so a formally empty shell has one too.", "Energies are from the valence-band top, and states are counted down to −12 eV, or −17 for Ga 4s and As 4s. A shell may have gaps between its marks, so its centre is a mean and needn't be a level. Weight in a distant band can pull a mark far out, and the centre too.", "The shares of the highest filled and the lowest empty state are means over any states that are degenerate with them. Those within 0.3 eV can differ, since a flatter band nearby can outweigh that state.", "The rest of the states lies in shells that aren't named, such as most elements' outer s, or in no orbital, as between the atoms."], "caution": "Some of these results are doubtful; see the notes after them.", "structure": {"cell": {"a": 6.882, "b": 13.181, "c": 14.335, "alpha": 67.9, "beta": 85.42, "gamma": 85.01}, "sites": [["Ga", "1a", 0, 0, 0], ["Ga", "1a", 0.0177, 0.1609, 0.4059], ["Ga", "1a", 0.0405, 0.0774, 0.6989], ["Ga", "1a", 0.1148, 0.2237, 0.1156], ["Ga", "1a", 0.1475, 0.2975, 0.8168], ["Ga", "1a", 0.1812, 0.3713, 0.5194], ["Ga", "1a", 0.2198, 0.4449, 0.2231], ["Ga", "1a", 0.2599, 0.5225, 0.9256], ["Ga", "1a", 0.2938, 0.5942, 0.6295], ["Ga", "1a", 0.3386, 0.6636, 0.334], ["Ga", "1a", 0.3704, 0.7435, 0.0373], ["Ga", "1a", 0.4067, 0.8224, 0.7366], ["Ga", "1a", 0.4372, 0.8952, 0.4421], ["Ga", "1a", 0.482, 0.9686, 0.1477], ["Ga", "1a", 0.5194, 0.041, 0.8449], ["Ga", "1a", 0.573, 0.1292, 0.5289], ["Ga", "1a", 0.605, 0.1901, 0.2831], ["Ga", "1a", 0.6293, 0.2587, 0.9705], ["Ga", "1a", 0.6667, 0.3339, 0.6692], ["Ga", "1a", 0.7044, 0.3786, 0.3759], ["Ga", "1a", 0.7416, 0.4822, 0.0754], ["Ga", "1a", 0.7755, 0.5571, 0.7779], ["Ga", "1a", 0.8087, 0.6281, 0.4793], ["Ga", "1a", 0.8485, 0.6998, 0.1887], ["Ga", "1a", 0.8888, 0.7797, 0.8882], ["Ga", "1a", 0.9213, 0.8525, 0.5898], ["Ga", "1a", 0.9612, 0.9253, 0.2972], ["As", "1a", 0.0252, 0.804, 0.0298], ["As", "1a", 0.0615, 0.8817, 0.7291], ["As", "1a", 0.0897, 0.9627, 0.4333], ["As", "1a", 0.1371, 0.0294, 0.1391], ["As", "1a", 0.1745, 0.1032, 0.8408], ["As", "1a", 0.2103, 0.1797, 0.5378], ["As", "1a", 0.2466, 0.2488, 0.259], ["As", "1a", 0.2868, 0.3262, 0.9562], ["As", "1a", 0.3226, 0.3991, 0.6586], ["As", "1a", 0.368, 0.4664, 0.363], ["As", "1a", 0.3983, 0.5482, 0.066], ["As", "1a", 0.4342, 0.6257, 0.7666], ["As", "1a", 0.4671, 0.6983, 0.4716], ["As", "1a", 0.5096, 0.7718, 0.1768], ["As", "1a", 0.5456, 0.8452, 0.8783], ["As", "1a", 0.5833, 0.927, 0.577], ["As", "1a", 0.6216, 0.9983, 0.2883], ["As", "1a", 0.6572, 0.0671, 0.9875], ["As", "1a", 0.6947, 0.1435, 0.6832], ["As", "1a", 0.7669, 0.2855, 0.1136], ["As", "1a", 0.8032, 0.3612, 0.8104], ["As", "1a", 0.836, 0.4308, 0.5079], ["As", "1a", 0.8742, 0.5021, 0.2193], ["As", "1a", 0.9155, 0.5848, 0.917], ["As", "1a", 0.9494, 0.6567, 0.6188], ["As", "1a", 0.9932, 0.7295, 0.3248], ["N", "1a", 0.7264, 0.2146, 0.3984]], "relaxed_in": "r²SCAN", "starting_structure": "a calculated one from the Open Quantum Materials Database"}, "values": {"filled_shells": {"Ga 4s": {"electrons_per_atom": 1.0, "centre_eV": -7.01, "lower_mark_eV": -12.0, "upper_mark_eV": -3.6}, "Ga 4p": {"electrons_per_atom": 1.7, "centre_eV": -4.18, "lower_mark_eV": -11.1, "upper_mark_eV": -1.3}, "As 4s": {"electrons_per_atom": 1.4, "centre_eV": -11.0, "lower_mark_eV": -12.8, "upper_mark_eV": -6.6}, "As 4p": {"electrons_per_atom": 3.6, "centre_eV": -3.01, "lower_mark_eV": -6.4, "upper_mark_eV": -1.0}, "N 2p": {"electrons_per_atom": 4.1, "centre_eV": -4.4, "lower_mark_eV": -6.8, "upper_mark_eV": -2.1}}, "shares_within_0.3_eV_of_the_valence_band_top_percent": {"As 4p": 81, "Ga 4p": 15, "N 2p": 1, "Ga 4s": 1, "the rest": 2}, "shares_within_0.3_eV_of_the_conduction_band_bottom_percent": {"Ga 4s": 43, "As 4s": 21, "As 4p": 15, "Ga 4p": 12, "the rest": 9}, "shares_of_the_highest_filled_state_percent": {"As 4p": 84, "Ga 4p": 12, "N 2p": 1, "the rest": 2}, "shares_of_the_lowest_empty_state_percent": {"Ga 4s": 51, "As 4s": 28, "Ga 4p": 8, "As 4p": 5, "the rest": 8}}, "ground_state": {"method": "r²SCAN", "program": "our DFT code", "energy_above_hull_meV_per_atom": 28, "magnetic_order": "none"}, "notes_on_the_results": {"notes": ["What a shell has below the lowest energy that is counted, as in the 2s bands of N, O and F, is left out, so its count can be short. That limit may run through a band here, so the marks and centres of Ga 4p may depend on it.", "At the conduction-band bottom the band is so light that few k-points lie near it, so the shares within 0.3 eV of it may be off by 10 points.", "The remaining notes are on the crystal's structure and ground state.", "At its size, the gap in r²SCAN is typically 20 to 40% too narrow, by our tests, and can be under half the real one."]}, "run_times": {"this_property": ["Our DFT code, r²SCAN single point with density of states (54 atoms, 45 k-points, 200-point k-mesh for the density of states): 42 min on 16 vCPUs (Intel Xeon)."]}}